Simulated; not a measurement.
{"formula": "Y3AlO6", "space_group": "R-3", "property": "band gap under pressure", "method": {"name": "r²SCAN, from cells of slightly less and more volume with the shape and atoms relaxed, at 0 K", "program": "dft", "known_error": "In our tests of r²SCAN on nine mostly stiff crystals without moments, the gap's dE/d ln V was on average 1.0 eV from the measured one and its dE/dP 7 meV per GPa, though a soft crystal's error per GPa can be many times that."}, "notes": ["The remaining notes are on the crystal's structure and ground state.", "The gap in r²SCAN is typically 20 to 30% too narrow, by our tests."], "values": {"gap_slope_with_pressure_meV_per_GPa": 11.3, "gap_slope_with_log_volume_eV": -1.84, "least_direct_gap_slope_with_log_volume_eV": -1.84, "hydrostatic_bulk_modulus_GPa": 162}, "structure": {"cell": {"a": 9.245, "c": 10.576}, "sites": [["Y", "18f", 0.042, 0.2681, 0.2023], ["Al", "3a", 0, 0, 0], ["Al", "3b", 0, 0, 0.5], ["O", "18f", 0.0273, 0.1809, 0.8911], ["O", "18f", 0.0284, 0.1955, 0.4033]], "relaxed_in": "r²SCAN", "starting_structure": "a calculated one from the Materials Project"}, "ground_state": {"method": "r²SCAN", "program": "dft", "energy_above_hull_meV_per_atom": 59, "band_gap_eV": 5.27, "magnetic_order": "none"}, "notes_on_the_results": {"notes": ["With 2% less and more volume (steps of 0.02 in ln V), and the shape and atoms relaxed, the pressure changes by +3.37 and −3.12 GPa, which is a bulk modulus of 162 GPa. Each 1% of volume changes a by 0.27% and c by 0.46%.", "The r²SCAN gap changes by +36 meV when squeezed and by −37 meV when stretched, so dE/d ln V is −1.84 eV and dE/dP is 11.3 meV per GPa.", "The gap stays direct, so the least direct gap has nearly the same slope.", "The remaining notes are on the crystal's structure and ground state.", "Another structure of this formula, one from the Materials Project in space group Cmc2_1, lies 43 meV per atom below the crystal."]}, "run_times": {"this_property": ["r²SCAN relaxation in a fixed cell, 7 runs (20 atoms, 160 k-points): from 10 s (1 step) to 16 s (4 steps) on 16 vCPUs (AMD EPYC), summing to 91 s.", "r²SCAN single point with band energies, 3 runs (20 atoms, 54 k-points, bands at 39 k-points): 7 to 9 s each on 16 vCPUs (AMD EPYC), summing to 24 s.", "Together these used 31 vCPU-minutes."]}}